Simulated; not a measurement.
{"formula": "PbHfO3", "space_group": "Pbam", "property": "the elastic constants, and the bulk, shear and Young's moduli, in a hybrid", "method": {"name": "small strains in a hybrid, starting from the crystal as relaxed in B3LYP", "program": "dft", "run_in": "B3LYP", "in_general": "The crystal is strained slightly along each independent direction, in the hybrid that relaxed it and its own magnetic order. Each cell's atoms are relaxed on a coarse k-mesh, and r²SCAN's change of stress on a fine one corrects for that, except in a magnetic or correlated insulator, or where a strain nearly closes r²SCAN's gap. The moduli are Hill's means at 0 K. The DFT code relaxes the crystal and each strained cell's atoms, and gives the stresses. Our own scripts combine them and fit the constants."}, "values": {"bulk_modulus_in_GPa": null, "shear_modulus_in_GPa": null, "Young's_modulus_in_GPa": null}, "structure": {"cell": {"a": 5.951, "b": 11.834, "c": 8.275}, "sites": [["Pb", "4g", 0.198, 0.1331, 0], ["Pb", "4h", 0.1908, 0.127, 0.5], ["Hf", "8i", 0.2394, 0.3773, 0.2503], ["O", "4e", 0, 0, 0.2904], ["O", "4f", 0, 0.5, 0.2667], ["O", "4g", 0.2065, 0.8982, 0], ["O", "4h", 0.2274, 0.8478, 0.5], ["O", "8i", 0.0287, 0.2401, 0.224]], "relaxed_in": "B3LYP", "starting_structure": "a measured one from the Crystallography Open Database"}, "notes_on_the_results": {"notes": ["There are no elastic constants in B3LYP. The strained cells are first relaxed in r²SCAN, from the hybrid's structure. There a strain of about 1% moves atoms by up to 0.61 Å, too far for the stresses to be taken as linear in it. So in that functional, and at that lattice, the crystal is very soft along that motion, or unstable."]}, "run_times": {"this_calculation": ["r²SCAN relaxation in a fixed cell for the elastic constants, 7 runs (40 atoms, 36 k-points): from 40 s (6 steps) to 83 s (11 steps) on 16 vCPUs, summing to 7.3 min."]}}